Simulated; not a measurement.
{"formula": "As2Se2S", "space_group": "R3m", "property": "band gap", "method": {"name": "HSE06, without phonons or spin–orbit coupling, but for the values that name the coupling", "program": "dft", "known_error": "In our tests on 150 semiconductors to which it gave 1 to 4 eV, HSE06 missed the measured gap by 0.3 eV on average, and was up to about 1 eV too narrow in ionic ones."}, "notes": ["HSE06's band edges were sought on its k-mesh, at points where the ground state's bands lie at or near their edges, and where its own levels pointed to a narrower gap. So a place that symmetry doesn't fix is usually taken from those bands, and is only rough.", "In our tests on 16 gaps under 4 eV, HSE06 with the coupling was 0.2 eV narrower than measured on average, and it can be 1 eV narrower in an ionic crystal.", "Coordinates of k are in the reciprocal axes of the conventional cell."], "structure": {"cell": {"a": 3.719, "c": 27.732}, "sites": [["As", "3a", 0, 0, 0], ["As", "3a", 0, 0, 0.2053], ["Se", "3a", 0, 0, 0.3865], ["Se", "3a", 0, 0, 0.602], ["S", "3a", 0, 0, 0.8248]], "relaxed_in": "r²SCAN+rVV10", "starting_structure": "a calculated one from the Open Quantum Materials Database"}, "values": {"band_gap_eV": 1.06, "gap_type": "indirect", "valence_top_at": "near k = (0.18, 0, 1.42)", "conduction_bottom_at": "Γ", "least_direct_gap_eV": 1.11, "least_direct_gap_at": "Γ", "band_gap_with_spin_orbit_eV": 0.96}, "measured": ["Measured on As40S20Se40 (amorphous): optical gap 1.94 eV."], "ground_state": {"method": "r²SCAN+rVV10", "program": "dft", "energy_above_hull_meV_per_atom": 79, "band_gap_eV": 0.79, "magnetic_order": "none"}, "notes_on_the_results": {"notes": ["The gap with spin–orbit coupling is HSE06's, less the 0.10 eV that the coupling takes from the gap in r²SCAN on this structure.", "The remaining notes are on the crystal's structure and ground state.", "Another structure of this formula, one from our own calculations in space group P1, lies 77 meV per atom below the crystal."]}, "run_times": {"this_property": ["HSE06 single point with band energies (5 atoms, 147 k-points, bands at 5 k-points): 31 s on 16 vCPUs (AMD EPYC).", "r²SCAN single point, 2 runs (5 atoms): 5 s (100 k-points) and 8 s (432 k-points) on 4 vCPUs (AMD EPYC).", "r²SCAN single point with band energies, 5 runs (5 atoms, 338 k-points): from 8 s (bands at 12 k-points) to 14 s (bands at 127 k-points) on 4 vCPUs (AMD EPYC), summing to 54 s.", "r²SCAN+SOC single point with band energies (5 atoms, 147 k-points, with a search for the band edges over many further k-points): 13 s on 16 vCPUs (AMD EPYC).", "Together these used 16 vCPU-minutes.", "Of these, the runs added for a study of the band edges with spin–orbit coupling (methods run: r²SCAN, r²SCAN+SOC) used 7.9 vCPU-minutes.", "A calculation may also rest on runs that weren't added for it."]}}